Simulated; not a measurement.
{"formula": "Cs2NaVF6", "space_group": "C2/m", "property": "orbital make-up of the electronic states", "method": {"name": "r²SCAN+U (U = 1 eV on V), with Löwdin's projections of the states", "program": "our DFT code", "known_error": "In our tests on eleven compounds of Cr to Ni, VASP's U, which acts on other orbitals than our DFT code's, gave the d states 1 to 9 points more of the valence edge, in one made the lowest empty state another band's, and moved the d states' centre up by up to 0.4 eV and the anion's p down by up to 0.6 in the five where those were compared, while another choice of orbitals often changes a share by 10 to 60% of itself."}, "notes": ["Our DFT code projects the states on free atoms' orbitals, made orthogonal by Löwdin's method, and our own script averages over energy, so counts and shares are approximate.", "A shell's centre is the mean energy of the middle 80% of its filled states, over all its element's atoms, and its marks are the means around their 10% and 90% points. Its count includes its share of the bonds, so a formally empty shell has one too.", "What a shell has below the lowest energy that is counted, as in the 2s bands of N, O and F, is left out, so its count can be short.", "Energies are from the valence-band top, and states are counted down to −12 eV, or −17 for Cs 5p. A shell may have gaps between its marks, so its centre is a mean and needn't be a level. Weight in a distant band can pull a mark far out, and the centre too.", "The U lowers the filled states of the shell that it acts on and raises the empty ones, so these figures depend on its size.", "The shares of the highest filled and the lowest empty state are means over any states that are degenerate with them. Those within 0.3 eV can differ, since a flatter band nearby can outweigh that state.", "The rest of the states lies in shells that aren't named, such as most elements' outer s, or in no orbital, as between the atoms. Most metals' empty p shells aren't projected on, so their neighbours' counts and shares take in part of that weight.", "The empty d shell of Cs isn't projected on, so the other atoms' shares take in part of that weight.", "These states are calculated without spin–orbit coupling, which would split Cs 5p.", "The remaining notes are on the crystal's structure and ground state.", "In our tests on five chlorides and bromides, the gap in r²SCAN with a U was up to 1.5 eV too narrow. We have tested no fluoride, whose gap may be several eV too narrow.", "r²SCAN+U can choose the wrong magnetic order, or give one to a crystal that really has none.", "With a U, an order of the d orbitals can distort a crystal far more than it really does."], "caution": "The crystal's structure or ground state is in some doubt; see the notes after the results.", "structure": {"cell": {"a": 10.87, "b": 6.248, "c": 10.774, "beta": 109.82}, "sites": [["Cs", "4i", 0.1268, 0, 0.3827], ["Cs", "4i", 0.2837, 0, 0.8468], ["Na", "4i", 0.4034, 0, 0.2103], ["V", "2a", 0, 0, 0], ["V", "2d", 0, 0.5, 0.5], ["F", "4i", 0.1848, 0, 0.1107], ["F", "4i", 0.3954, 0, 0.6167], ["F", "8j", 0.0386, 0.223, 0.891], ["F", "8j", 0.1102, 0.2852, 0.6156]], "relaxed_in": "r²SCAN+U (U = 1 eV on V)", "starting_structure": "a calculated one from the Materials Project"}, "values": {"filled_shells": {"Cs 5p": {"electrons_per_atom": 5.9, "centre_eV": -7.61, "lower_mark_eV": -7.9, "upper_mark_eV": -6.1}, "V 3d": {"electrons_per_atom": 2.9, "centre_eV": -2.35, "lower_mark_eV": -5.5, "upper_mark_eV": 0.0}, "F 2p": {"electrons_per_atom": 5.7, "centre_eV": -4.43, "lower_mark_eV": -5.6, "upper_mark_eV": -3.6}}, "shares_within_0.3_eV_of_the_valence_band_top_percent": {"V 3d": 79, "F 2p": 19, "the rest": 2}, "shares_within_0.3_eV_of_the_conduction_band_bottom_percent": {"V 3d": 88, "F 2p": 11, "the rest": 2}, "shares_of_the_highest_filled_state_percent": {"V 3d": 79, "F 2p": 19, "the rest": 2}, "shares_of_the_lowest_empty_state_percent": {"V 3d": 88, "F 2p": 11, "the rest": 2}, "other_spins_edge_below_the_valence_band_top_eV": 3.45, "other_spins_edge_above_the_conduction_band_bottom_eV": 1.25, "top_and_bottom_have_opposite_spins": false}, "ground_state": {"method": "r²SCAN+U", "program": "our DFT code", "energy_above_hull_meV_per_atom": 0, "magnetic_order": "ferromagnetic", "kind_of_order_is_decided_in_this_method": false}, "notes_on_the_results": {"notes": ["The highest energy at which Cs 5p holds most of the states is −7.17 eV, and the next band begins 1.15 eV above that.", "The remaining notes are on the crystal's structure and ground state.", "The crystal's structure is within 0.1 Å of space group R-3m.", "The crystal's relaxation began in space group R-3m with 20 atoms in the primitive cell, and didn't keep that symmetry.", "The magnetic order is undecided, since the lowest states are too close to rank with confidence.", "The electrons with a U may settle in several states, and this is the lowest that a search found in this cell."]}, "run_times": {"this_property": ["Our DFT code, r²SCAN+U single point with density of states (20 atoms, 5×5×5 k-mesh, 11×11×11 k-mesh for the density of states, spin-polarised): 12 min on 16 vCPUs (AMD EPYC)."]}}